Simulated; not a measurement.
{"formula": "Ru4Rh4Pt", "space_group": "I4/mmm", "property": "optical response and colour of a metal", "method": {"name": "r²SCAN", "program": "dft", "known_error": "In our tests on 21 metals, its reflectance near 633 nm missed the measured one by 4 percentage points in the median, but by 19 to 28 in copper, TiN and AuAl₂, and in an earlier test by 38 in VN."}, "notes": ["The spectrum is that of independent particles, without local fields or spin–orbit coupling. The free electrons' damping isn't calculated, but taken as 0.1 eV. The transitions between bands are smeared by 0.1 eV, and their lifetimes, which would smooth peaks and dips, are left out.", "A reflectance is a flat surface's at normal incidence, and the colour is that of its mirror reflection in daylight. They and ε are means over polarisations. The film is free-standing and has that mean ε, and the sunlight is AM1.5G. The sphere is far smaller than the wavelength, and a value for a range is a mean over photon energy. The dip is the lowest clear local minimum from 390 to 750 nm, and its place is only rough.", "The lowest plasmon is taken as the first energy at which ε₁ rises through zero with an ε₂ under 2, or under 5 if that zero is sharp. The strongest peak of energy loss can lie far higher. Over 8 eV ε₁ often grazes zero, so the plasmon can be many eV wide, and another zero could have counted. Its energy hasn't been tested against measurement."], "values": {"unscreened_plasma_energy_of_free_electrons_eV": 5.92, "least_unscreened_plasma_energy_over_polarisations_eV": 5.64, "polarisation_of_plasmon_and_onset": "along c", "lowest_plasmon_eV": 9.46, "interband_onset_eV": null, "reflectance_percent": {"450 nm": 76, "550 nm": 79, "633 nm": 80, "650 nm": 81}, "permittivity_at_633_nm": {"ε1": -36, "ε2": 40}, "dip_in_reflectance": {"wavelength_nm": 390, "reflectance_percent": 75}, "interband_ε2": {"0.5 eV": 320, "0.75 eV": 176, "1 eV": 109, "1.25 eV": 73, "1.5 eV": 58, "2 eV": 38, "3 eV": 20, "5 eV": 4.5}, "plasmonic_quality_−ε1/ε2_at_633_nm": 0.9, "colour_CIELAB": {"L*": 91, "a*": 0, "b*": 2, "C*": 2}, "sunlight_absorbed_by_an_opaque_piece_percent": 18, "daylight_through_a_10_nm_film_percent": 8, "width_of_hyperbolic_range_eV": 0.0, "absorption_of_a_small_sphere_in_water_um2_per_um3": {"400 to 700 nm": 5.9, "700 to 1350 nm": 1.4}, "mean_interband_ε2_from_800_to_2500_nm": 130}, "structure": {"cell": {"a": 8.086, "c": 3.798}, "sites": [["Ru", "8i", 0.342, 0, 0], ["Rh", "8h", 0.3299, 0.3299, 0], ["Pt", "2a", 0, 0, 0]], "relaxed_in": "r²SCAN", "starting_structure": "a calculated one from the Alexandria database"}, "ground_state": {"method": "r²SCAN", "program": "dft", "energy_above_hull_meV_per_atom": 9, "magnetic_order": "none"}, "notes_on_the_results": {"notes": ["The free electrons' plasma energy is 5.92 eV (5.6 across c and 6.4 along c). The plasmon is given for light polarised along c, where the crystal conducts best. With the transitions between bands, the lowest plasmon lies at 9.46 eV, where that polarisation's ε₁ rises through zero and ε₂, with the free electrons' part, is 1.6.", "For light polarised along c, the ε₂ of the transitions between bands is already over 1 at 0.3 eV, the lowest energy that is looked at, so no onset is given. A clear window, in which it stays under 1 just above the plasmon, is looked for only where the plasmon lies under 5 eV.", "The absorption of a small sphere of it in water has no strong, clear peak between 0.5 and 5 eV, but rises to 54 μm² per μm³ by 5 eV. The sphere's plasmon needs ε₁ near −3.5 and a small ε₂."]}, "run_times": {"this_property": ["r²SCAN single point with independent-particle optics (9 atoms, 648 k-points, 162 bands, k·p interpolation between the k-points): 2.5 min on 4 vCPUs (AMD EPYC)."]}}